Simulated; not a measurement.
{"formula": "Ag2HgSnTe2S2", "space_group": "C2", "property": "Raman spectrum", "method": {"name": "harmonic modes at Γ, from force constants by displacements in r²SCAN+rVV10, and Born charges and Raman tensors by perturbation theory in r²SCAN, with Placzek's formula for a powder's areas at 532 nm and 300 K, off resonance", "program": "The DFT code, with our own scripts for the modes, their symmetries and their areas", "known_error": "In our tests on 40 insulators, half of 110 measured Raman lines were met within 1.4%, and nine in ten within 7%."}, "notes": ["Strongest means of largest area. Widths aren't calculated, and a narrow line may stand taller.", "Only a few kinds of bond are examined in naming a mode's motion, so it may also stretch others.", "Stability away from Γ wasn't calculated.", "The values leave out spin–orbit coupling.", "The remaining notes are on the crystal's structure and ground state.", "The ground state's two gaps alone don't show whether spin–orbit coupling has inverted the bands.", "r²SCAN+rVV10 puts Cu's and Ag's filled d levels too high, so such a compound's gap is typically 0.6 to 1.1 eV too narrow, and can close."], "caution": "Some of these results are doubtful; see the notes after them.", "structure": {"cell": {"a": 13.695, "b": 6.025, "c": 6.037, "beta": 115.1}, "sites": [["Ag", "4c", 0.247, 0, 0.3164], ["Hg", "2a", 0, 0.5451, 0], ["Sn", "2b", 0, 0.0584, 0.5], ["Te", "4c", 0.1405, 0.7852, 0.8666], ["S", "4c", 0.1143, 0.2687, 0.3588]], "relaxed_in": "r²SCAN+rVV10", "starting_structure": "a calculated one from the Open Quantum Materials Database"}, "values": {"lines_allowed_by_symmetry": 21, "strongest_line_cm-1": null, "strongest_line_percent_of_area": null, "strongest_line_efficiency_1e-9_per_cm_per_sr": null, "total_efficiency_1e-9_per_cm_per_sr": null, "lines": [{"frequency_cm-1": 21, "symmetry": "B", "area_percent_of_strongest": null, "kinetic_energy_and_motion": "Hg 43%, Ag 34%, Te 19%"}, {"frequency_cm-1": 24, "symmetry": "A", "area_percent_of_strongest": null, "kinetic_energy_and_motion": "Ag 45%, Hg 32%, Te 19%"}, {"frequency_cm-1": 36, "symmetry": "A", "area_percent_of_strongest": null, "kinetic_energy_and_motion": "Ag 70%"}, {"frequency_cm-1": 39, "symmetry": "B", "area_percent_of_strongest": null, "kinetic_energy_and_motion": "Hg 51%, Te 21%, Sn 20%"}, {"frequency_cm-1": 51, "symmetry": "B", "area_percent_of_strongest": null, "kinetic_energy_and_motion": "Ag 60%, Sn 22%"}, {"frequency_cm-1": 54, "symmetry": "A", "area_percent_of_strongest": null, "kinetic_energy_and_motion": "Ag 64%"}, {"frequency_cm-1": 83, "symmetry": "B", "area_percent_of_strongest": null, "kinetic_energy_and_motion": "Ag 60%, Te 16%"}, {"frequency_cm-1": 93, "symmetry": "A", "area_percent_of_strongest": null, "kinetic_energy_and_motion": "Ag 42%, Hg 24%, Te 21%"}, {"frequency_cm-1": 110, "symmetry": "B", "area_percent_of_strongest": null, "kinetic_energy_and_motion": "Ag 42%, Te 19%, Hg 16%"}, {"frequency_cm-1": 121, "symmetry": "A", "area_percent_of_strongest": null, "kinetic_energy_and_motion": "Te 65%, Ag 25%"}, {"frequency_cm-1": 127, "symmetry": "B", "area_percent_of_strongest": null, "kinetic_energy_and_motion": "Te 65%, Ag 25%"}, {"frequency_cm-1": 131, "symmetry": "A", "area_percent_of_strongest": null, "kinetic_energy_and_motion": "Te 83%"}, {"frequency_cm-1": 141, "symmetry": "B", "area_percent_of_strongest": null, "kinetic_energy_and_motion": "Te 51%, Hg 21%, Sn 16%"}, {"frequency_cm-1": 162, "symmetry": "A", "area_percent_of_strongest": null, "kinetic_energy_and_motion": "Te 59%, Sn 36%"}, {"frequency_cm-1": 184, "symmetry": "B", "area_percent_of_strongest": null, "kinetic_energy_and_motion": "Sn 58%, Te 40%"}, {"frequency_cm-1": 206, "symmetry": "B", "area_percent_of_strongest": null, "kinetic_energy_and_motion": "S 91%; stretches Ag–S"}, {"frequency_cm-1": 231, "symmetry": "B", "area_percent_of_strongest": null, "kinetic_energy_and_motion": "S 89%; stretches Ag–S"}, {"frequency_cm-1": 234, "symmetry": "A", "area_percent_of_strongest": null, "kinetic_energy_and_motion": "S 91%; stretches Ag–S"}, {"frequency_cm-1": 239, "symmetry": "A", "area_percent_of_strongest": null, "kinetic_energy_and_motion": "S 87%; stretches Ag–S"}, {"frequency_cm-1": 307, "symmetry": "A", "area_percent_of_strongest": null, "kinetic_energy_and_motion": "S 90%; stretches Sn–S"}, {"frequency_cm-1": 326, "symmetry": "B", "area_percent_of_strongest": null, "kinetic_energy_and_motion": "S 79%, Sn 21%; stretches Sn–S"}], "optical_modes_by_where_symmetry_allows_them": {"Raman and infrared": "10A + 11B"}, "mean_electronic_permittivity": null}, "ground_state": {"method": "r²SCAN+rVV10", "program": "dft", "energy_above_hull_meV_per_atom": 59, "magnetic_order": "none"}, "notes_on_the_results": {"notes": ["In r²SCAN+rVV10 the crystal has almost no gap, so any laser would be in resonance.", "In r²SCAN+rVV10 the least direct gap is only 0.25 eV, under our limit of 0.3 eV, below which the response to a field may not be converged.", "In r²SCAN+rVV10 the least direct gap is only 0.25 eV, under our limit of 0.7 eV, below which a response of third order depends strongly on the gap, and may not be converged. So the lines' areas, the permittivity and any longitudinal frequency are unsettled, and nothing that rests on them counts as a value.", "Its lines under 50 cm⁻¹ aren't counted among the strongest, in the shares or in the efficiencies. They lie close to the laser's own line, and their areas go nearly as the inverse square of an unsure frequency. As calculated, and in percent of the strongest line above 50 cm⁻¹, those areas are 116 at 21, 172 at 24, 35 at 36 and 8 at 39 cm⁻¹.", "By the unsettled areas, the line of largest area above 50 cm⁻¹, at 162 cm⁻¹ and of symmetry A, has an efficiency of 71526 × 10⁻⁹ per cm and steradian, and 37% of the area of all the transverse lines above 50 cm⁻¹. Together, they have 192949 × 10⁻⁹ per cm and steradian.", "In the vibration at 162 cm⁻¹, with the largest move of an atom taken as 0.1 Å, the first-order changes of length include +0.03 Å for Hg–S (2.65 Å long), −0.15 Å for Sn–Te (2.77 Å long) and +0.04 Å for Ag–Te (2.80 to 2.83 Å long).", "With a least direct gap of only 0.25 eV in r²SCAN+rVV10, the Raman strengths are rough, and in our test a gap of 1.2 eV gave ZnO the wrong strongest line. They grow fast as a gap narrows, so any error in the gap shows in them, and a laser of 2.33 eV that is near the real gap, or above it, gives other strengths, by resonance.", "Polar modes are given at their transverse frequencies, with only the Raman area that is scattered within about 15 cm⁻¹ of those. Their longitudinal and oblique waves scatter at other frequencies, up to 340 cm⁻¹, and are left out of the lines, the total and the shares."]}, "run_times": {"this_property": ["r²SCAN+rVV10 finite-difference Γ-point phonons with their ground state, 2 runs (8 atoms): 3.4 min (200 k-points) and 13 min (720 k-points) on 16 vCPUs (AMD EPYC).", "r²SCAN DFPT permittivity and Born charges with their ground state (8 atoms, 200 k-points, 600-point k-mesh for the density and further k-points of its own for the field's response): 2.8 min on 16 vCPUs (AMD EPYC).", "r²SCAN DFPT Raman tensors and χ⁽²⁾ with their ground state (8 atoms, 4×4×4 k-mesh, 9×9×9 k-mesh for the density and further k-points of its own for the field's response): 45 min on 16 vCPUs (AMD EPYC).", "Together these used 17 vCPU-hours."]}}